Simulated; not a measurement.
{"formula": "PbMnInCl5", "space_group": "C2/c", "property": "effective masses", "method": {"name": "r²SCAN+U+rVV10 without spin–orbit coupling or phonons, as the bare bands' conductivity masses, averaged over each edge's carriers at 300 K", "program": "The DFT code and BoltzTraP2 26.3.1"}, "notes": ["A carrier's mass is the harmonic mean over directions.", "The distance to the next band is the least at one k-point, among the states within 0.1 eV of the edge.", "Spin–orbit coupling on its heavy atoms can change the masses markedly.", "The moments are held in their order, which a real crystal may have lost at 300 K. Another order, even of nearly the same energy, can halve or double a heavy mass.", "These masses can depend strongly on the U, and with the same U two codes differed by a quarter in one of our tests. Real carriers in such a crystal may hop as small polarons, which are left out.", "Coordinates of k are in the reciprocal axes of the conventional cell.", "The remaining notes are on the crystal's structure and ground state.", "In our tests on five chlorides and bromides, the gap in r²SCAN with a U was up to 1.5 eV too narrow.", "With spin–orbit coupling a gap in r²SCAN+U+rVV10 is usually too narrow, so it needn't be nearer the real one than the gap without.", "r²SCAN+U+rVV10 can choose the wrong magnetic order, or give one to a crystal that really has none."], "caution": "Some of these results are doubtful; see the notes after them.", "values": {"electron_mass_mₑ": 1.1, "electron_masses_by_direction_mₑ": {"along b": 0.76, "at 17° from the normal to the ab plane": 0.99, "at 17° from a": 2.1}, "electron_density_of_states_mass_mₑ": 1.8, "effective_density_of_conduction_states_at_300_K_per_cm3": 6.2e+19, "conduction_bottom_at": "zone-boundary point k = (0.5, 0.5, −0.5)", "distance_to_the_next_conduction_band_of_its_spin_eV": 0.14, "hole_mass_mₑ": 9.7, "hole_masses_by_direction_mₑ": {"at 8° from [101]": 6.5, "along b": 9.4, "at 2° from [10−1]": 20}, "hole_density_of_states_mass_mₑ": 8.6, "effective_density_of_valence_states_at_300_K_per_cm3": 6.3e+20, "valence_top_at": "near k = (0, 0.44, 0)", "distance_to_the_next_valence_band_of_its_spin_eV": 0.05}, "structure": {"cell": {"a": 8.903, "b": 12.341, "c": 9.708, "beta": 112.6}, "sites": [["Pb", "4a", 0, 0, 0], ["Mn", "4e", 0, 0.3194, 0.25], ["In", "4e", 0, 0.6516, 0.25], ["Cl", "4e", 0, 0.8867, 0.25], ["Cl", "8f", 0.1337, 0.2085, 0.1324], ["Cl", "8f", 0.1743, 0.4242, 0.4549]], "relaxed_in": "r²SCAN+U+rVV10 (U = 1.7 eV on Mn)", "starting_structure": "a calculated one from the Alexandria database"}, "ground_state": {"method": "r²SCAN+U+rVV10", "program": "dft", "energy_above_hull_meV_per_atom": 95, "magnetic_order": "antiferromagnetic"}, "notes_on_the_results": {"on_the_method": {"known_error": "We have no test on magnets or on bands as narrow as its holes', whose masses depend strongly on the functional and the U, and whose real carriers often hop as small polarons."}}, "run_times": {"this_property": ["r²SCAN+U+rVV10 single point with band energies, 5 runs (16 atoms, 84 k-points, spin-polarised): from 57 s (bands at 39 k-points) to 8.5 min (bands at 265 k-points) on 16 vCPUs (Intel Xeon), summing to 25 min.", "BoltzTraP2, band interpolation and Boltzmann transport (16 atoms, 10 bands, 529 irreducible k-points): 4 s on 4 vCPUs (AMD EPYC).", "Together these used 6.6 vCPU-hours."]}}